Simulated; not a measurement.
{"formula": "Ho2PdGe6", "space_group": "Amm2", "property": "plasma frequency and Fermi velocity", "method": {"name": "r²SCAN", "program": "Our DFT code and BoltzTraP2 26.3.1", "known_error": "In our tests on 28 metals, its plasma frequencies missed the measured ones by 13% in the median and were mostly too high, most of all in the magnets Fe and FeSn, at 1.7 and 2.6 times the measured."}, "notes": ["BoltzTraP2 interpolated the bands from 546 irreducible k-points. The sums over the Fermi surface are at 300 K, without spin–orbit coupling. The plasma frequency is Drude's, unscreened. All electrons are taken to have one mean free path λ, which isn't calculated. Correlations that make electrons heavier are left out.", "The remaining notes are on the crystal's structure and ground state.", "A real form can lie above another if it is made at high pressure or temperature. DFT can also misrank two forms, as r²SCAN puts rutile above anatase, and hcp Co above bcc.", "Ho is calculated as trivalent, with its 4f electrons held in the core, so their moment and levels are left out. Its PAW file is pslibrary's, regenerated with an added f projector that was set by agreement with VASP."], "caution": "The crystal's structure or ground state is in some doubt; see the notes after the results.", "structure": {"cell": {"a": 4.062, "b": 3.995, "c": 21.849}, "sites": [["Ho", "2a", 0, 0, 0], ["Ho", "2a", 0, 0, 0.3374], ["Pd", "2b", 0.5, 0, 0.5578], ["Ge", "2a", 0, 0, 0.6229], ["Ge", "2a", 0, 0, 0.7359], ["Ge", "2b", 0.5, 0, 0.1242], ["Ge", "2b", 0.5, 0, 0.2375], ["Ge", "2b", 0.5, 0, 0.4478], ["Ge", "2b", 0.5, 0, 0.8775]], "relaxed_in": "r²SCAN", "starting_structure": "a calculated one from the Materials Project"}, "values": {"plasma_frequency_eV": 4.12, "rms_fermi_velocity_1e5_m_per_s": 7.55, "resistivity_times_mean_free_path_1e-16_ohm_m2": 23.8, "lowest_plasma_frequency_eV": 2.45, "highest_plasma_frequency_eV": 4.99, "resistivity_times_mean_free_path_along_best_axis_1e-16_ohm_m2": 16.8, "resistivity_times_mean_free_path_along_worst_axis_1e-16_ohm_m2": 55.8}, "ground_state": {"method": "r²SCAN", "program": "our DFT code", "energy_above_hull_meV_per_atom": 84, "magnetic_order_without_4f_moments": "none"}, "notes_on_the_results": {"notes": ["The plasma frequency is 4.99 eV along b, 4.48 along a and 2.45 along c, with a root mean square of 4.12. On their own k-mesh, these sums have 0.22 states per eV and atom at the Fermi level.", "The resistivity times λ is 16.8 × 10⁻¹⁶ Ω m² along b, 20.5 along a and 55.8 along c, with a harmonic mean of 23.8.", "The remaining notes are on the crystal's structure and ground state.", "The crystal lies 84 meV per atom above another structure of this formula, one built by analogy with a form of Dy₂PdGe₆, in space group Cmce."]}, "run_times": {"this_property": ["Our DFT code, r²SCAN single point with band energies (9 atoms, 240 k-points, bands at 96 k-points): 51 s on 4 vCPUs (AMD EPYC).", "Our DFT code, r²SCAN single point with band energies, 4 runs (9 atoms, 240 k-points): from 22 s (bands at 320 k-points) to 35 s (bands at 546 k-points) on 16 vCPUs (AMD EPYC), summing to 2.0 min.", "BoltzTraP2, band interpolation and Boltzmann transport, 3 runs (9 atoms, 4 bands): from 5 s (96 irreducible k-points) to 7 s (546 irreducible k-points) on 4 vCPUs (AMD EPYC), summing to 18 s.", "Together these used 36 vCPU-minutes."]}}